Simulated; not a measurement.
{"material": "amorphous Si₀.₆Ho₀.₄O₁.₈ on 4H-SiC", "family": "amorphous insulators on GaN and silicon carbide", "design": {"channel": "4H-SiC", "host": "Si", "guest": "Ho", "share": 0.4, "nitrogen": 0}, "what": "one periodic stack of amorphous Si₀.₆Ho₀.₄O₁.₈ and 4H-SiC(0001), with two interfaces", "formula": "Ho14C120H24O75Si141", "method": "Quenched from the melt with the learned potential PET-MAD, and partly relaxed in r²SCAN (our DFT code) with the channel's inner planes held. The barriers use this stack's line-up, HSE06 edges for the channel, and dielectric-dependent PBE0 edges for the vibrating glass. The channel is two mirrored halves, whose backs are capped with hydrogen and face each other across a gap.", "check_against_measurements": {"summary": "Barriers for holes were compared with 18 photoemission values from three groups, mostly of simple oxides on GaN. A change of insulator within one group's values was 0.63 eV off, against 1.03 eV for predicting no change, but among the metal oxides alone it was hardly better than predicting no change. Barriers for electrons failed the same check (1.6 eV off, no better than no change), and oxynitrides, the interface's own dipole and the other properties are unchecked.", "properties": {"barrier for holes": {"bar": "missed, with an error in a change of 0.63 eV, where 0.5 was allowed and predicting no change gives 1.03", "least_change_taken_as_resolved": "0.65 eV"}}, "failed": {"barrier for electrons": "an error in a change of 1.63 eV, against a bar of 0.50 and 1.60 for predicting no change"}}, "known_limit": "Against 12 measured cases on GaN and SiC, ten of this method's conduction edges were within about 0.8 eV, as often high as low. MgO's was about 3 eV too low, and that of an oxide of Al and Ti 1.5 eV too high. So a change in the barrier for electrons between insulators was no better than predicting none. Where our DFT code holds a lanthanide's 4f shell in the core, it uses pslibrary's PAW files with an added f projector. That projector was set by agreement with VASP, so a repeat in VASP isn't wholly independent.", "caveats": ["The learned potential treated Ho as Y. DFT has Ho with its 4f shell in the core, so the edges leave out any 4f levels.", "By our own rule, a cell is partly crystallised if its cations' strongest Bragg peak is over half a perfect crystal's. Glassy ones have 0.15 to 0.4 of it, and some lie between.", "The hybrid's gaps of these glasses can miss those of real films by about 2 eV either way. Silica's is 9.9 eV against a measured 8.9 (Afanas'ev and Stesmans, 2000), and MgO's barriers on GaN are 2.3 eV for holes and 0.1 for electrons, against a measured 1.2 and 2.8 (Supardan and colleagues, 2019)."], "against_photoemission": "This very pair wasn't compared. In the check's SiO₂ on 4H-SiC, the insulator's conduction edge over the channel's valence edge is 0.13 eV above one group's measured value, and the barrier for holes is 0.88 eV above one group's measured value. This design may miss by another amount.", "quench_ps": 13.8, "partly_crystallised": false, "strongest_bragg_peak_of_the_cations": 0.214, "barriers_ev": {"electrons": 1.647, "holes": 2.93}, "r2scan_gap_at_one_k_point_ev": 2.306, "largest_force_left_ev_angstrom": 0.093, "structure_from_learned_potential": {"lattice_angstrom": [[9.228, 5.328, 0.0], [-9.228, 5.328, 0.0], [0.0, 0.0, 45.073]], "sites_fractional": [["Si", 0.0035, 0.5005, 0.6111], ["Si", 0.1675, 0.8321, 0.6103], ["Si", 0.9999, 0.0041, 0.6051], ["Si", 0.161, 0.3283, 0.6075], ["Si", 0.3348, 0.6702, 0.6068], ["Si", 0.3283, 0.1682, 0.6076], ["Si", 0.4962, 0.5093, 0.6089], ["Si", 0.6632, 0.8375, 0.6072], ["Si", 0.5021, 0.0122, 0.6103], ["Si", 0.6674, 0.3382, 0.6084], ["Si", 0.8311, 0.6704, 0.6113], ["Si", 0.8317, 0.1674, 0.6069], ["C", 0.1661, 0.6663, 0.5946], ["C", 0.333, 0.0029, 0.5953], ["C", 0.1661, 0.1679, 0.5919], ["C", 0.3292, 0.4996, 0.5941], ["C", 0.4995, 0.842, 0.5944], ["C", 0.4986, 0.339, 0.596], ["C", 0.6652, 0.67, 0.5946], ["C", 0.8306, 0.9998, 0.5932], ["C", 0.6659, 0.1719, 0.594], ["C", 0.8356, 0.5045, 0.5965], ["C", 0.9994, 0.8337, 0.5954], ["C", 0.9988, 0.3349, 0.594], ["Si", 0.166, 0.6661, 0.5527], ["Si", 0.3332, 0.0, 0.5529], ["Si", 0.1668, 0.1668, 0.5511], ["Si", 0.3324, 0.4996, 0.5522], ["Si", 0.4999, 0.8357, 0.5523], ["Si", 0.4998, 0.3347, 0.5528], ["Si", 0.6667, 0.6671, 0.5525], ["Si", 0.8325, 0.9995, 0.5516], ["Si", 0.6661, 0.1675, 0.5522], ["Si", 0.8342, 0.501, 0.5534], ["Si", 0.9998, 0.8326, 0.5529], ["Si", 0.0, 0.3343, 0.5523], ["C", 0.1667, 0.5, 0.5383], ["C", 0.3333, 0.8333, 0.5383], ["C", 0.1667, 1.0, 0.5383], ["C", 0.3333, 0.3333, 0.5383], ["C", 0.5, 0.6667, 0.5383], ["C", 0.5, 0.1667, 0.5383], ["C", 0.6667, 0.5, 0.5383], ["C", 0.8333, 0.8333, 0.5383], ["C", 0.6667, 1.0, 0.5383], ["C", 0.8333, 0.3333, 0.5383], ["C", 0.0, 0.6667, 0.5383], ["C", 0.0, 0.1667, 0.5383], ["Si", 0.1667, 0.5, 0.4963], ["Si", 0.3333, 0.8333, 0.4963], ["Si", 0.1667, 1.0, 0.4963], ["Si", 0.3333, 0.3333, 0.4963], ["Si", 0.5, 0.6667, 0.4963], ["Si", 0.5, 0.1667, 0.4963], ["Si", 0.6667, 0.5, 0.4963], ["Si", 0.8333, 0.8333, 0.4963], ["Si", 0.6667, 1.0, 0.4963], ["Si", 0.8333, 0.3333, 0.4963], ["Si", 0.0, 0.6667, 0.4963], ["Si", 0.0, 0.1667, 0.4963], ["C", 0.1667, 0.6667, 0.4823], ["C", 0.3333, 0.0, 0.4823], ["C", 0.1667, 0.1667, 0.4823], ["C", 0.3333, 0.5, 0.4823], ["C", 0.5, 0.8333, 0.4823], ["C", 0.5, 0.3333, 0.4823], ["C", 0.6667, 0.6667, 0.4823], ["C", 0.8333, 0.0, 0.4823], ["C", 0.6667, 0.1667, 0.4823], ["C", 0.8333, 0.5, 0.4823], ["C", 0.0, 0.8333, 0.4823], ["C", 0.0, 0.3333, 0.4823], ["Si", 0.1667, 0.6667, 0.4404], ["Si", 0.3333, 0.0, 0.4404], ["Si", 0.1667, 0.1667, 0.4404], ["Si", 0.3333, 0.5, 0.4404], ["Si", 0.5, 0.8333, 0.4404], ["Si", 0.5, 0.3333, 0.4404], ["Si", 0.6667, 0.6667, 0.4404], ["Si", 0.8333, 0.0, 0.4404], ["Si", 0.6667, 0.1667, 0.4404], ["Si", 0.8333, 0.5, 0.4404], ["Si", 0.0, 0.8333, 0.4404], ["Si", 0.0, 0.3333, 0.4404], ["C", 1.0, 0.5, 0.4266], ["C", 0.1667, 0.8333, 0.4266], ["C", 0.0, 0.0, 0.4266], ["C", 0.1667, 0.3333, 0.4266], ["C", 0.3333, 0.6667, 0.4266], ["C", 0.3333, 0.1667, 0.4266], ["C", 0.5, 0.5, 0.4266], ["C", 0.6667, 0.8333, 0.4266], ["C", 0.5, 1.0, 0.4266], ["C", 0.6667, 0.3333, 0.4266], ["C", 0.8333, 0.6667, 0.4266], ["C", 0.8333, 0.1667, 0.4266], ["Si", 1.0, 0.5, 0.3846], ["Si", 0.1667, 0.8333, 0.3846], ["Si", 0.0, 0.0, 0.3846], ["Si", 0.1667, 0.3333, 0.3846], ["Si", 0.3333, 0.6667, 0.3846], ["Si", 0.3333, 0.1667, 0.3846], ["Si", 0.5, 0.5, 0.3846], ["Si", 0.6667, 0.8333, 0.3846], ["Si", 0.5, 1.0, 0.3846], ["Si", 0.6667, 0.3333, 0.3846], ["Si", 0.8333, 0.6667, 0.3846], ["Si", 0.8333, 0.1667, 0.3846], ["C", 0.1667, 0.6667, 0.3706], ["C", 0.3333, 0.0, 0.3706], ["C", 0.1667, 0.1667, 0.3706], ["C", 0.3333, 0.5, 0.3706], ["C", 0.5, 0.8333, 0.3706], ["C", 0.5, 0.3333, 0.3706], ["C", 0.6667, 0.6667, 0.3706], ["C", 0.8333, 0.0, 0.3706], ["C", 0.6667, 0.1667, 0.3706], ["C", 0.8333, 0.5, 0.3706], ["C", 0.0, 0.8333, 0.3706], ["C", 0.0, 0.3333, 0.3706], ["H", 0.1667, 0.6667, 0.3468], ["H", 0.3333, 0.0, 0.3468], ["H", 0.1667, 0.1667, 0.3468], ["H", 0.3333, 0.5, 0.3468], ["H", 0.5, 0.8333, 0.3468], ["H", 0.5, 0.3333, 0.3468], ["H", 0.6667, 0.6667, 0.3468], ["H", 0.8333, 0.0, 0.3468], ["H", 0.6667, 0.1667, 0.3468], ["H", 0.8333, 0.5, 0.3468], ["H", 0.0, 0.8333, 0.3468], ["H", 0.0, 0.3333, 0.3468], ["Si", 0.0006, 0.4994, 0.001], ["Si", 0.1662, 0.8338, 0.9992], ["Si", 0.0011, 0.0019, 0.0013], ["Si", 0.1712, 0.3374, 1.0], ["Si", 0.3344, 0.6658, 0.0007], ["Si", 0.3316, 0.1618, 0.9979], ["Si", 0.4968, 0.5005, 0.9995], ["Si", 0.6666, 0.834, 0.0011], ["Si", 0.5002, 0.9999, 0.9993], ["Si", 0.6669, 0.3326, 0.0002], ["Si", 0.8347, 0.6725, 0.0005], ["Si", 0.8338, 0.1661, 0.0025], ["C", 0.1661, 0.6661, 0.0133], ["C", 0.3327, 0.998, 0.0139], ["C", 0.1678, 0.1686, 0.0131], ["C", 0.3345, 0.5007, 0.0153], ["C", 0.5003, 0.8335, 0.0138], ["C", 0.5002, 0.3335, 0.0121], ["C", 0.6654, 0.6656, 0.0139], ["C", 0.8333, 0.0004, 0.015], ["C", 0.6669, 0.1677, 0.0144], ["C", 0.8338, 0.5025, 0.0131], ["C", 0.0012, 0.8348, 0.0146], ["C", 0.0021, 0.3344, 0.0143], ["Si", 0.1666, 0.6667, 0.0558], ["Si", 0.333, 0.9996, 0.0555], ["Si", 0.1672, 0.167, 0.0555], ["Si", 0.3337, 0.5001, 0.0564], ["Si", 0.4999, 0.8333, 0.0558], ["Si", 0.4998, 0.3331, 0.0552], ["Si", 0.6661, 0.6661, 0.0559], ["Si", 0.8332, 0.0, 0.0565], ["Si", 0.666, 0.1667, 0.0561], ["Si", 0.8333, 0.5006, 0.0559], ["Si", 0.0006, 0.8338, 0.0561], ["Si", 0.001, 0.3339, 0.0563], ["C", 0.1667, 0.5, 0.0697], ["C", 0.3333, 0.8333, 0.0697], ["C", 0.1667, 1.0, 0.0697], ["C", 0.3333, 0.3333, 0.0697], ["C", 0.5, 0.6667, 0.0697], ["C", 0.5, 0.1667, 0.0697], ["C", 0.6667, 0.5, 0.0697], ["C", 0.8333, 0.8333, 0.0697], ["C", 0.6667, 1.0, 0.0697], ["C", 0.8333, 0.3333, 0.0697], ["C", 0.0, 0.6667, 0.0697], ["C", 0.0, 0.1667, 0.0697], ["Si", 0.1667, 0.5, 0.1117], ["Si", 0.3333, 0.8333, 0.1117], ["Si", 0.1667, 1.0, 0.1117], ["Si", 0.3333, 0.3333, 0.1117], ["Si", 0.5, 0.6667, 0.1117], ["Si", 0.5, 0.1667, 0.1117], ["Si", 0.6667, 0.5, 0.1117], ["Si", 0.8333, 0.8333, 0.1117], ["Si", 0.6667, 1.0, 0.1117], ["Si", 0.8333, 0.3333, 0.1117], ["Si", 0.0, 0.6667, 0.1117], ["Si", 0.0, 0.1667, 0.1117], ["C", 0.1667, 0.6667, 0.1257], ["C", 0.3333, 0.0, 0.1257], ["C", 0.1667, 0.1667, 0.1257], ["C", 0.3333, 0.5, 0.1257], ["C", 0.5, 0.8333, 0.1257], ["C", 0.5, 0.3333, 0.1257], ["C", 0.6667, 0.6667, 0.1257], ["C", 0.8333, 0.0, 0.1257], ["C", 0.6667, 0.1667, 0.1257], ["C", 0.8333, 0.5, 0.1257], ["C", 0.0, 0.8333, 0.1257], ["C", 0.0, 0.3333, 0.1257], ["Si", 0.1667, 0.6667, 0.1676], ["Si", 0.3333, 0.0, 0.1676], ["Si", 0.1667, 0.1667, 0.1676], ["Si", 0.3333, 0.5, 0.1676], ["Si", 0.5, 0.8333, 0.1676], ["Si", 0.5, 0.3333, 0.1676], ["Si", 0.6667, 0.6667, 0.1676], ["Si", 0.8333, 0.0, 0.1676], ["Si", 0.6667, 0.1667, 0.1676], ["Si", 0.8333, 0.5, 0.1676], ["Si", 0.0, 0.8333, 0.1676], ["Si", 0.0, 0.3333, 0.1676], ["C", 1.0, 0.5, 0.1814], ["C", 0.1667, 0.8333, 0.1814], ["C", 0.0, 0.0, 0.1814], ["C", 0.1667, 0.3333, 0.1814], ["C", 0.3333, 0.6667, 0.1814], ["C", 0.3333, 0.1667, 0.1814], ["C", 0.5, 0.5, 0.1814], ["C", 0.6667, 0.8333, 0.1814], ["C", 0.5, 1.0, 0.1814], ["C", 0.6667, 0.3333, 0.1814], ["C", 0.8333, 0.6667, 0.1814], ["C", 0.8333, 0.1667, 0.1814], ["Si", 1.0, 0.5, 0.2234], ["Si", 0.1667, 0.8333, 0.2234], ["Si", 0.0, 0.0, 0.2234], ["Si", 0.1667, 0.3333, 0.2234], ["Si", 0.3333, 0.6667, 0.2234], ["Si", 0.3333, 0.1667, 0.2234], ["Si", 0.5, 0.5, 0.2234], ["Si", 0.6667, 0.8333, 0.2234], ["Si", 0.5, 1.0, 0.2234], ["Si", 0.6667, 0.3333, 0.2234], ["Si", 0.8333, 0.6667, 0.2234], ["Si", 0.8333, 0.1667, 0.2234], ["C", 0.1667, 0.6667, 0.2374], ["C", 0.3333, 0.0, 0.2374], ["C", 0.1667, 0.1667, 0.2374], ["C", 0.3333, 0.5, 0.2374], ["C", 0.5, 0.8333, 0.2374], ["C", 0.5, 0.3333, 0.2374], ["C", 0.6667, 0.6667, 0.2374], ["C", 0.8333, 0.0, 0.2374], ["C", 0.6667, 0.1667, 0.2374], ["C", 0.8333, 0.5, 0.2374], ["C", 0.0, 0.8333, 0.2374], ["C", 0.0, 0.3333, 0.2374], ["H", 0.1667, 0.6667, 0.2612], ["H", 0.3333, 0.0, 0.2612], ["H", 0.1667, 0.1667, 0.2612], ["H", 0.3333, 0.5, 0.2612], ["H", 0.5, 0.8333, 0.2612], ["H", 0.5, 0.3333, 0.2612], ["H", 0.6667, 0.6667, 0.2612], ["H", 0.8333, 0.0, 0.2612], ["H", 0.6667, 0.1667, 0.2612], ["H", 0.8333, 0.5, 0.2612], ["H", 0.0, 0.8333, 0.2612], ["H", 0.0, 0.3333, 0.2612], ["O", 0.4314, 0.7372, 0.6924], ["Si", 0.8452, 0.1406, 0.8359], ["O", 0.8237, 0.1557, 0.6421], ["Si", 0.2407, 0.3812, 0.7106], ["O", 0.6557, 0.9388, 0.7435], ["Ho", 0.2074, 0.6859, 0.6782], ["O", 0.8414, 0.8631, 0.9163], ["O", 0.0061, 0.8716, 0.8064], ["O", 0.6379, 0.6956, 0.8784], ["O", 0.1525, 0.0636, 0.8435], ["O", 0.191, 0.8179, 0.7136], ["O", 0.1565, 0.4655, 0.7008], ["Si", 0.8945, 0.3255, 0.7783], ["O", 0.4718, 0.8575, 0.8644], ["O", 0.3076, 0.1679, 0.6441], ["O", 0.7427, 0.4986, 0.7212], ["Si", 0.5493, 0.5681, 0.8529], ["Si", 0.1094, 0.9061, 0.7136], ["O", 0.8214, 0.3134, 0.9165], ["O", 0.507, 0.2317, 0.6928], ["O", 0.3316, 0.6479, 0.9647], ["O", 0.4492, 0.2177, 0.7627], ["O", 0.328, 0.1483, 0.9629], ["O", 0.651, 0.6016, 0.8248], ["O", 0.9278, 0.7894, 0.7157], ["O", 0.1754, 0.818, 0.6454], ["O", 0.2344, 0.7959, 0.9056], ["O", 0.9243, 0.8265, 0.8641], ["Ho", 0.2306, 0.4618, 0.7964], ["O", 0.0472, 0.5083, 0.8897], ["O", 0.4931, 0.539, 0.6459], ["O", 0.1818, 0.2351, 0.6912], ["O", 0.6336, 0.6965, 0.6894], ["O", 0.3494, 0.6787, 0.7728], ["Ho", 0.6453, 0.2672, 0.7349], ["O", 0.8167, 0.6741, 0.6473], ["O", 0.2427, 0.6408, 0.8256], ["O", 0.476, 0.5037, 0.9629], ["Si", 0.403, 0.3144, 0.7823], ["O", 0.9349, 0.6009, 0.8215], ["Ho", 0.8495, 0.8686, 0.6756], ["Si", 0.8353, 0.8468, 0.9513], ["O", 0.6485, 0.8329, 0.6444], ["O", 0.4336, 0.916, 0.8069], ["O", 0.9213, 0.246, 0.8077], ["O", 0.0181, 0.4925, 0.6474], ["Si", 0.9855, 0.9422, 0.8373], ["O", 0.6896, 0.837, 0.965], ["Si", 0.8016, 0.7472, 0.8892], ["Si", 0.8188, 0.058, 0.7378], ["Si", 0.9, 0.363, 0.8819], ["O", 0.9775, 0.4761, 0.963], ["O", 0.9788, 0.985, 0.9652], ["Si", 0.1612, 0.1424, 0.6611], ["O", 0.4199, 0.4668, 0.7759], ["O", 0.1776, 0.7946, 0.7899], ["O", 0.1569, 0.8224, 0.9631], ["Ho", 0.5179, 0.701, 0.7367], ["O", 0.4166, 0.0679, 0.8458], ["O", 0.0508, 0.4607, 0.7745], ["O", 0.8808, 0.0108, 0.8347], ["O", 0.8244, 0.6201, 0.9042], ["Ho", 0.2858, 0.0327, 0.8033], ["O", 0.8358, 0.2202, 0.748], ["O", 0.3285, 0.5224, 0.9137], ["O", 0.8397, 0.1832, 0.9658], ["O", 0.3783, 0.5124, 0.849], ["Si", 0.8165, 0.6559, 0.7388], ["O", 0.6945, 0.3342, 0.9626], ["Ho", 0.9558, 0.2862, 0.6764], ["O", 0.3603, 0.676, 0.6429], ["O", 0.6569, 0.3339, 0.6458], ["Ho", 0.7107, 0.4373, 0.8244], ["Ho", 0.2942, 0.6468, 0.8765], ["O", 0.0076, 0.0257, 0.6417], ["Si", 0.8362, 0.3192, 0.952], ["O", 0.7269, 0.2161, 0.6915], ["Ho", 0.0396, 0.6634, 0.9252], ["Si", 0.5026, 0.9787, 0.841], ["Si", 0.3036, 0.752, 0.7981], ["Ho", 0.3548, 0.2219, 0.8642], ["O", 0.5062, 0.001, 0.9639], ["O", 0.1538, 0.0212, 0.7419], ["O", 0.1471, 0.2931, 0.6432], ["Si", 0.332, 0.5082, 0.9482], ["O", 0.4134, 0.468, 0.7119], ["O", 0.6753, 0.0884, 0.8359], ["O", 0.9198, 0.2374, 0.8661], ["O", 0.1907, 0.3646, 0.9639], ["O", 0.1679, 0.3004, 0.7428], ["O", 0.9241, 0.6603, 0.7646], ["Ho", 0.3504, 0.9951, 0.9337], ["Si", 0.5971, 0.1906, 0.6687], ["O", 0.7531, 0.3436, 0.7831], ["O", 0.5164, 0.0473, 0.6471], ["Si", 0.5093, 0.7006, 0.6647], ["O", 0.88, 0.067, 0.7044], ["O", 0.4402, 0.1873, 0.9043], ["Si", 0.9984, 0.7168, 0.7961], ["O", 0.2135, 0.1939, 0.7863], ["O", 0.9405, 0.0567, 0.761], ["O", 0.4432, 0.288, 0.816], ["O", 0.1077, 0.9885, 0.6837], ["Ho", 0.5941, 0.4722, 0.6815], ["O", 0.7665, 0.3712, 0.8676], ["Si", 0.1121, 0.1376, 0.7552], ["O", 0.5532, 0.4295, 0.8695], ["O", 0.8394, 0.6991, 0.9636], ["O", 0.6986, 0.6873, 0.7516], ["Ho", 0.6408, 0.3843, 0.9083]]}, "structure_after_r2scan": {"lattice_angstrom": [[9.228, 5.328, 0.0], [-9.228, 5.328, 0.0], [0.0, 0.0, 45.073]], "sites_fractional": [["Si", 0.0033, 0.4981, 0.6108], ["Si", 0.1679, 0.8299, 0.6101], ["Si", 0.9992, 0.0021, 0.605], ["Si", 0.1609, 0.3265, 0.6074], ["Si", 0.3349, 0.6683, 0.6066], ["Si", 0.3278, 0.1659, 0.6074], ["Si", 0.4966, 0.5068, 0.6085], ["Si", 0.6631, 0.8353, 0.607], ["Si", 0.5021, 0.0103, 0.6099], ["Si", 0.667, 0.3364, 0.6082], ["Si", 0.8313, 0.669, 0.6107], ["Si", 0.8314, 0.1659, 0.6066], ["C", 0.1661, 0.6644, 0.5944], ["C", 0.3329, 0.0012, 0.5952], ["C", 0.1658, 0.1661, 0.5919], ["C", 0.3292, 0.4978, 0.594], ["C", 0.4996, 0.8404, 0.5944], ["C", 0.4983, 0.337, 0.5959], ["C", 0.665, 0.6683, 0.5943], ["C", 0.8303, 0.9982, 0.5931], ["C", 0.6659, 0.1707, 0.5938], ["C", 0.8354, 0.5028, 0.5965], ["C", 1.0, 0.8328, 0.5953], ["C", 0.9988, 0.3332, 0.5938], ["Si", 0.166, 0.6656, 0.5526], ["Si", 0.3332, 0.9997, 0.5528], ["Si", 0.1667, 0.1665, 0.5512], ["Si", 0.3322, 0.499, 0.5522], ["Si", 0.4999, 0.8355, 0.5523], ["Si", 0.4997, 0.3343, 0.5527], ["Si", 0.6666, 0.6668, 0.5525], ["Si", 0.8323, 0.9991, 0.5516], ["Si", 0.6662, 0.1673, 0.5522], ["Si", 0.8343, 0.5007, 0.5533], ["Si", 1.0, 0.8325, 0.5529], ["Si", 0.0001, 0.334, 0.5523], ["C", 0.1667, 0.5, 0.5383], ["C", 0.3333, 0.8333, 0.5383], ["C", 0.1667, 1.0, 0.5383], ["C", 0.3333, 0.3333, 0.5383], ["C", 0.5, 0.6667, 0.5383], ["C", 0.5, 0.1667, 0.5383], ["C", 0.6667, 0.5, 0.5383], ["C", 0.8333, 0.8333, 0.5383], ["C", 0.6667, 1.0, 0.5383], ["C", 0.8333, 0.3333, 0.5383], ["C", 0.0, 0.6667, 0.5383], ["C", 0.0, 0.1667, 0.5383], ["Si", 0.1667, 0.5, 0.4963], ["Si", 0.3333, 0.8333, 0.4963], ["Si", 0.1667, 1.0, 0.4963], ["Si", 0.3333, 0.3333, 0.4963], ["Si", 0.5, 0.6667, 0.4963], ["Si", 0.5, 0.1667, 0.4963], ["Si", 0.6667, 0.5, 0.4963], ["Si", 0.8333, 0.8333, 0.4963], ["Si", 0.6667, 1.0, 0.4963], ["Si", 0.8333, 0.3333, 0.4963], ["Si", 0.0, 0.6667, 0.4963], ["Si", 0.0, 0.1667, 0.4963], ["C", 0.1667, 0.6667, 0.4823], ["C", 0.3333, 0.0, 0.4823], ["C", 0.1667, 0.1667, 0.4823], ["C", 0.3333, 0.5, 0.4823], ["C", 0.5, 0.8333, 0.4823], ["C", 0.5, 0.3333, 0.4823], ["C", 0.6667, 0.6667, 0.4823], ["C", 0.8333, 0.0, 0.4823], ["C", 0.6667, 0.1667, 0.4823], ["C", 0.8333, 0.5, 0.4823], ["C", 0.0, 0.8333, 0.4823], ["C", 0.0, 0.3333, 0.4823], ["Si", 0.1667, 0.6667, 0.4404], ["Si", 0.3333, 0.0, 0.4404], ["Si", 0.1667, 0.1667, 0.4404], ["Si", 0.3333, 0.5, 0.4404], ["Si", 0.5, 0.8333, 0.4404], ["Si", 0.5, 0.3333, 0.4404], ["Si", 0.6667, 0.6667, 0.4404], ["Si", 0.8333, 0.0, 0.4404], ["Si", 0.6667, 0.1667, 0.4404], ["Si", 0.8333, 0.5, 0.4404], ["Si", 0.0, 0.8333, 0.4404], ["Si", 0.0, 0.3333, 0.4404], ["C", 1.0, 0.5, 0.4266], ["C", 0.1667, 0.8333, 0.4266], ["C", 0.0, 0.0, 0.4266], ["C", 0.1667, 0.3333, 0.4266], ["C", 0.3333, 0.6667, 0.4266], ["C", 0.3333, 0.1667, 0.4266], ["C", 0.5, 0.5, 0.4266], ["C", 0.6667, 0.8333, 0.4266], ["C", 0.5, 1.0, 0.4266], ["C", 0.6667, 0.3333, 0.4266], ["C", 0.8333, 0.6667, 0.4266], ["C", 0.8333, 0.1667, 0.4266], ["Si", 1.0, 0.5, 0.3846], ["Si", 0.1667, 0.8333, 0.3846], ["Si", 0.0, 0.0, 0.3846], ["Si", 0.1667, 0.3333, 0.3846], ["Si", 0.3333, 0.6667, 0.3846], ["Si", 0.3333, 0.1667, 0.3846], ["Si", 0.5, 0.5, 0.3846], ["Si", 0.6667, 0.8333, 0.3846], ["Si", 0.5, 1.0, 0.3846], ["Si", 0.6667, 0.3333, 0.3846], ["Si", 0.8333, 0.6667, 0.3846], ["Si", 0.8333, 0.1667, 0.3846], ["C", 0.1667, 0.6667, 0.3706], ["C", 0.3333, 0.0, 0.3706], ["C", 0.1667, 0.1667, 0.3706], ["C", 0.3333, 0.5, 0.3706], ["C", 0.5, 0.8333, 0.3706], ["C", 0.5, 0.3333, 0.3706], ["C", 0.6667, 0.6667, 0.3706], ["C", 0.8333, 0.0, 0.3706], ["C", 0.6667, 0.1667, 0.3706], ["C", 0.8333, 0.5, 0.3706], ["C", 0.0, 0.8333, 0.3706], ["C", 0.0, 0.3333, 0.3706], ["H", 0.1667, 0.6667, 0.3468], ["H", 0.3333, 0.0, 0.3468], ["H", 0.1667, 0.1667, 0.3468], ["H", 0.3333, 0.5, 0.3468], ["H", 0.5, 0.8333, 0.3468], ["H", 0.5, 0.3333, 0.3468], ["H", 0.6667, 0.6667, 0.3468], ["H", 0.8333, 0.0, 0.3468], ["H", 0.6667, 0.1667, 0.3468], ["H", 0.8333, 0.5, 0.3468], ["H", 0.0, 0.8333, 0.3468], ["H", 0.0, 0.3333, 0.3468], ["Si", 0.0013, 0.4982, 0.001], ["Si", 0.1662, 0.832, 0.9987], ["Si", 0.0009, 0.0002, 0.0008], ["Si", 0.1712, 0.3359, 0.9998], ["Si", 0.3344, 0.6645, 0.0004], ["Si", 0.3316, 0.1603, 0.9974], ["Si", 0.4974, 0.4996, 0.9994], ["Si", 0.6671, 0.8327, 0.0007], ["Si", 0.5009, 0.9987, 0.999], ["Si", 0.6678, 0.3314, 0.9997], ["Si", 0.8346, 0.6706, 0.0003], ["Si", 0.8343, 0.1644, 0.0023], ["C", 0.1666, 0.6652, 0.0131], ["C", 0.333, 0.9969, 0.0135], ["C", 0.1679, 0.1672, 0.0127], ["C", 0.3345, 0.4997, 0.0152], ["C", 0.5007, 0.8322, 0.0134], ["C", 0.5006, 0.3321, 0.0115], ["C", 0.6656, 0.6645, 0.0138], ["C", 0.8335, 0.9991, 0.0148], ["C", 0.6673, 0.1665, 0.0142], ["C", 0.8341, 0.5012, 0.0128], ["C", 0.0018, 0.8337, 0.0143], ["C", 0.0024, 0.3332, 0.0142], ["Si", 0.1666, 0.6665, 0.0556], ["Si", 0.3329, 0.9992, 0.0552], ["Si", 0.1671, 0.1667, 0.0553], ["Si", 0.3337, 0.4999, 0.0562], ["Si", 0.5, 0.833, 0.0556], ["Si", 0.5, 0.3328, 0.0549], ["Si", 0.6659, 0.6659, 0.0558], ["Si", 0.8332, 0.9998, 0.0563], ["Si", 0.6659, 0.1664, 0.0559], ["Si", 0.8332, 0.5005, 0.0557], ["Si", 0.0009, 0.8337, 0.0559], ["Si", 0.0011, 0.3336, 0.0561], ["C", 0.1667, 0.5, 0.0697], ["C", 0.3333, 0.8333, 0.0697], ["C", 0.1667, 1.0, 0.0697], ["C", 0.3333, 0.3333, 0.0697], ["C", 0.5, 0.6667, 0.0697], ["C", 0.5, 0.1667, 0.0697], ["C", 0.6667, 0.5, 0.0697], ["C", 0.8333, 0.8333, 0.0697], ["C", 0.6667, 1.0, 0.0697], ["C", 0.8333, 0.3333, 0.0697], ["C", 0.0, 0.6667, 0.0697], ["C", 0.0, 0.1667, 0.0697], ["Si", 0.1667, 0.5, 0.1117], ["Si", 0.3333, 0.8333, 0.1117], ["Si", 0.1667, 1.0, 0.1117], ["Si", 0.3333, 0.3333, 0.1117], ["Si", 0.5, 0.6667, 0.1117], ["Si", 0.5, 0.1667, 0.1117], ["Si", 0.6667, 0.5, 0.1117], ["Si", 0.8333, 0.8333, 0.1117], ["Si", 0.6667, 1.0, 0.1117], ["Si", 0.8333, 0.3333, 0.1117], ["Si", 0.0, 0.6667, 0.1117], ["Si", 0.0, 0.1667, 0.1117], ["C", 0.1667, 0.6667, 0.1257], ["C", 0.3333, 0.0, 0.1257], ["C", 0.1667, 0.1667, 0.1257], ["C", 0.3333, 0.5, 0.1257], ["C", 0.5, 0.8333, 0.1257], ["C", 0.5, 0.3333, 0.1257], ["C", 0.6667, 0.6667, 0.1257], ["C", 0.8333, 0.0, 0.1257], ["C", 0.6667, 0.1667, 0.1257], ["C", 0.8333, 0.5, 0.1257], ["C", 0.0, 0.8333, 0.1257], ["C", 0.0, 0.3333, 0.1257], ["Si", 0.1667, 0.6667, 0.1676], ["Si", 0.3333, 0.0, 0.1676], ["Si", 0.1667, 0.1667, 0.1676], ["Si", 0.3333, 0.5, 0.1676], ["Si", 0.5, 0.8333, 0.1676], ["Si", 0.5, 0.3333, 0.1676], ["Si", 0.6667, 0.6667, 0.1676], ["Si", 0.8333, 0.0, 0.1676], ["Si", 0.6667, 0.1667, 0.1676], ["Si", 0.8333, 0.5, 0.1676], ["Si", 0.0, 0.8333, 0.1676], ["Si", 0.0, 0.3333, 0.1676], ["C", 1.0, 0.5, 0.1814], ["C", 0.1667, 0.8333, 0.1814], ["C", 0.0, 0.0, 0.1814], ["C", 0.1667, 0.3333, 0.1814], ["C", 0.3333, 0.6667, 0.1814], ["C", 0.3333, 0.1667, 0.1814], ["C", 0.5, 0.5, 0.1814], ["C", 0.6667, 0.8333, 0.1814], ["C", 0.5, 1.0, 0.1814], ["C", 0.6667, 0.3333, 0.1814], ["C", 0.8333, 0.6667, 0.1814], ["C", 0.8333, 0.1667, 0.1814], ["Si", 1.0, 0.5, 0.2234], ["Si", 0.1667, 0.8333, 0.2234], ["Si", 0.0, 0.0, 0.2234], ["Si", 0.1667, 0.3333, 0.2234], ["Si", 0.3333, 0.6667, 0.2234], ["Si", 0.3333, 0.1667, 0.2234], ["Si", 0.5, 0.5, 0.2234], ["Si", 0.6667, 0.8333, 0.2234], ["Si", 0.5, 1.0, 0.2234], ["Si", 0.6667, 0.3333, 0.2234], ["Si", 0.8333, 0.6667, 0.2234], ["Si", 0.8333, 0.1667, 0.2234], ["C", 0.1667, 0.6667, 0.2374], ["C", 0.3333, 0.0, 0.2374], ["C", 0.1667, 0.1667, 0.2374], ["C", 0.3333, 0.5, 0.2374], ["C", 0.5, 0.8333, 0.2374], ["C", 0.5, 0.3333, 0.2374], ["C", 0.6667, 0.6667, 0.2374], ["C", 0.8333, 0.0, 0.2374], ["C", 0.6667, 0.1667, 0.2374], ["C", 0.8333, 0.5, 0.2374], ["C", 0.0, 0.8333, 0.2374], ["C", 0.0, 0.3333, 0.2374], ["H", 0.1667, 0.6667, 0.2612], ["H", 0.3333, 0.0, 0.2612], ["H", 0.1667, 0.1667, 0.2612], ["H", 0.3333, 0.5, 0.2612], ["H", 0.5, 0.8333, 0.2612], ["H", 0.5, 0.3333, 0.2612], ["H", 0.6667, 0.6667, 0.2612], ["H", 0.8333, 0.0, 0.2612], ["H", 0.6667, 0.1667, 0.2612], ["H", 0.8333, 0.5, 0.2612], ["H", 0.0, 0.8333, 0.2612], ["H", 0.0, 0.3333, 0.2612], ["O", 0.4305, 0.7301, 0.6922], ["Si", 0.851, 0.1342, 0.8353], ["O", 0.8233, 0.1547, 0.6417], ["Si", 0.2396, 0.3735, 0.7104], ["O", 0.6565, 0.93, 0.7419], ["Ho", 0.2071, 0.6778, 0.6772], ["O", 0.8443, 0.8553, 0.9159], ["O", 0.014, 0.8648, 0.8067], ["O", 0.6467, 0.6873, 0.8776], ["O", 0.1606, 0.0585, 0.8431], ["O", 0.1914, 0.8105, 0.712], ["O", 0.1566, 0.4584, 0.7003], ["Si", 0.896, 0.3178, 0.7774], ["O", 0.4773, 0.8461, 0.8632], ["O", 0.3059, 0.1642, 0.6438], ["O", 0.7432, 0.4937, 0.7208], ["Si", 0.5558, 0.5587, 0.8527], ["Si", 0.109, 0.8979, 0.7124], ["O", 0.8306, 0.3104, 0.9162], ["O", 0.5097, 0.229, 0.6928], ["O", 0.3301, 0.6455, 0.9642], ["O", 0.4528, 0.2092, 0.7622], ["O", 0.3266, 0.1435, 0.9623], ["O", 0.6545, 0.5883, 0.8241], ["O", 0.9274, 0.7818, 0.7144], ["O", 0.1766, 0.8123, 0.6451], ["O", 0.2424, 0.7903, 0.9053], ["O", 0.9317, 0.822, 0.8641], ["Ho", 0.2308, 0.4522, 0.7947], ["O", 0.0552, 0.5037, 0.8887], ["O", 0.4943, 0.5347, 0.6457], ["O", 0.1788, 0.2271, 0.6911], ["O", 0.6336, 0.6912, 0.6892], ["O", 0.3513, 0.669, 0.7722], ["Ho", 0.6475, 0.2629, 0.7343], ["O", 0.8177, 0.6741, 0.6467], ["O", 0.2471, 0.6286, 0.8251], ["O", 0.4767, 0.5033, 0.9629], ["Si", 0.4042, 0.3027, 0.7822], ["O", 0.937, 0.5896, 0.8203], ["Ho", 0.8491, 0.8621, 0.6749], ["Si", 0.8353, 0.8422, 0.9512], ["O", 0.6492, 0.8288, 0.6442], ["O", 0.437, 0.9066, 0.8066], ["O", 0.9244, 0.2398, 0.8069], ["O", 0.0189, 0.4877, 0.6471], ["Si", 0.9931, 0.9373, 0.8373], ["O", 0.6901, 0.835, 0.9644], ["Si", 0.8092, 0.7394, 0.8893], ["Si", 0.8198, 0.0507, 0.7367], ["Si", 0.9083, 0.3573, 0.8816], ["O", 0.9805, 0.4742, 0.9627], ["O", 0.9782, 0.9821, 0.9646], ["Si", 0.1591, 0.1366, 0.6609], ["O", 0.4196, 0.4544, 0.7758], ["O", 0.1818, 0.7854, 0.7898], ["O", 0.1583, 0.8188, 0.9624], ["Ho", 0.5192, 0.6961, 0.7357], ["O", 0.4215, 0.0583, 0.8453], ["O", 0.0532, 0.4509, 0.7725], ["O", 0.889, 0.0061, 0.8337], ["O", 0.8339, 0.6128, 0.9037], ["Ho", 0.2886, 0.0229, 0.8042], ["O", 0.8346, 0.2111, 0.7473], ["O", 0.3315, 0.5196, 0.9138], ["O", 0.8415, 0.1803, 0.9655], ["O", 0.3852, 0.5037, 0.8499], ["Si", 0.8179, 0.6513, 0.7382], ["O", 0.6984, 0.332, 0.9617], ["Ho", 0.9567, 0.2812, 0.6756], ["O", 0.3612, 0.6726, 0.6426], ["O", 0.6561, 0.3318, 0.6456], ["Ho", 0.7154, 0.4265, 0.8241], ["Ho", 0.301, 0.6389, 0.8763], ["O", 0.0048, 0.0229, 0.6416], ["Si", 0.8405, 0.317, 0.9518], ["O", 0.7307, 0.216, 0.691], ["Ho", 0.0494, 0.6576, 0.9249], ["Si", 0.508, 0.9697, 0.8405], ["Si", 0.3075, 0.7422, 0.798], ["Ho", 0.3641, 0.2142, 0.864], ["O", 0.5074, 0.9995, 0.9635], ["O", 0.1549, 0.0134, 0.7405], ["O", 0.1456, 0.2893, 0.6431], ["Si", 0.333, 0.5059, 0.9485], ["O", 0.4127, 0.4606, 0.711], ["O", 0.6805, 0.0805, 0.8351], ["O", 0.9271, 0.2314, 0.8654], ["O", 0.1911, 0.362, 0.9635], ["O", 0.1701, 0.2923, 0.7428], ["O", 0.9292, 0.66, 0.7637], ["Ho", 0.3526, 0.991, 0.9339], ["Si", 0.5994, 0.1884, 0.6684], ["O", 0.7569, 0.3396, 0.7821], ["O", 0.5174, 0.0455, 0.6468], ["Si", 0.5098, 0.6956, 0.6643], ["O", 0.8798, 0.0612, 0.7032], ["O", 0.4505, 0.179, 0.9036], ["Si", 0.0027, 0.7091, 0.7956], ["O", 0.215, 0.1804, 0.7857], ["O", 0.9415, 0.048, 0.7598], ["O", 0.4452, 0.2758, 0.8158], ["O", 0.106, 0.9808, 0.6826], ["Ho", 0.5923, 0.4669, 0.6815], ["O", 0.7734, 0.3627, 0.8671], ["Si", 0.1137, 0.1279, 0.7547], ["O", 0.562, 0.4204, 0.8692], ["O", 0.8378, 0.695, 0.9634], ["O", 0.6994, 0.6829, 0.7506], ["Ho", 0.65, 0.3748, 0.9075]]}, "definitions": "The barrier for holes is the channel's valence edge less the insulator's, and that for electrons is the insulator's conduction edge less the channel's. By our own rule, the glass's valence edge passes over one filled level for every 20 anions, which in oxides usually puts it 0.2 to 0.7 eV under the highest, and with nitrogen can put it further. Its conduction edge passes over up to as many empty levels that are spread over fewer than ten atoms.", "run_times": ["r²SCAN and HSE06 on the channel's crystal in our DFT code (8 atoms): 8 s on 16 vCPUs (Intel Xeon).", "melt, quench and vibrations of the glass with PET-MAD, 6 runs (112 atoms): 2,403 to 2,603 s each on 4 vCPUs (AMD EPYC).", "r²SCAN relaxation of the glass in our DFT code, 6 runs (112 atoms): 119 to 552 s each on 16 vCPUs (AMD EPYC, Intel Xeon).", "levels of the glass in our DFT code, once with HSE06 and twice with dielectric-dependent PBE0, 6 runs (112 atoms): 223 to 451 s each on 16 vCPUs (AMD EPYC, Intel Xeon).", "melt and quench of the insulator on the channel with PET-MAD, 10 runs (278 atoms): 1,169 to 2,249 s each on 16 vCPUs (AMD EPYC).", "r²SCAN relaxation of the stack in our DFT code, 10 runs (374 atoms): 228 to 746 s each on 16 vCPUs (Intel Xeon)."]}